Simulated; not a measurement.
{"formula": "Mg5PdAg2", "space_group": "Pbam", "property": "electric field gradients and quadrupole couplings", "method": {"name": "r²SCAN", "program": "our DFT code", "known_error": "In our tests on 74 crystals, 83 quadrupole couplings of various elements lay typically 10% from the measured ones, and within 25% four times in five, though small ones can be far off."}, "notes": ["The gradients are for atoms at rest. Vzz is the tensor's principal value of largest size. A coupling is the size of eQVzz/h, for the isotope's tabulated quadrupole moment Q (Stone, IAEA, INDC(NDS)-0833, 2021). A site's number counts its element's sites in the structure's order.", "The gradient at Pd is what is left of large parts that cancel. In our repeats of gradients over 0.3 × 10²¹ V/m² that passed our other checks, our DFT code's and VASP's sizes differed by over a quarter at 3 of 36 sites of Pd and 12 of 55 of Pt."], "caution": "Some of these results are doubtful; see the notes after them.", "structure": {"cell": {"a": 5.762, "b": 11.205, "c": 4.547}, "sites": [["Mg", "2a", 0, 0, 0], ["Mg", "4g", 0.1151, 0.2679, 0], ["Mg", "4h", 0.1652, 0.6082, 0.5], ["Pd", "2c", 0, 0.5, 0], ["Ag", "4h", 0.1574, 0.8683, 0.5]], "relaxed_in": "r²SCAN", "starting_structure": "a calculated one from the Alexandria database"}, "values": {"sites": {"Mg1": {"Vzz_1e21_V_per_m2": 0.71, "asymmetry": 0.43, "Vzz_axis": "towards a neighbouring Mg", "isotope": "25Mg", "quadrupole_coupling_size_MHz": 3.43, "highest_NQR_line_MHz": 0.996}, "Mg2": {"Vzz_1e21_V_per_m2": -0.3, "asymmetry": 0.34, "Vzz_axis": "towards a neighbouring Pd", "isotope": "25Mg", "quadrupole_coupling_size_MHz": 1.45, "highest_NQR_line_MHz": 0.426}, "Mg3": {"Vzz_1e21_V_per_m2": 0.48, "asymmetry": 0.81, "Vzz_axis": "at 89° to its shortest bond (to Pd)", "isotope": "25Mg", "quadrupole_coupling_size_MHz": 2.32, "highest_NQR_line_MHz": 0.632}, "Pd": {"Vzz_1e21_V_per_m2": -0.86, "asymmetry": 0.87, "isotope": "105Pd", "quadrupole_coupling_size_MHz": 13.7, "highest_NQR_line_MHz": 3.69}, "Ag": {"Vzz_1e21_V_per_m2": 2.55, "asymmetry": 0.38}}}, "ground_state": {"method": "r²SCAN", "program": "our DFT code", "energy_above_hull_meV_per_atom": 26, "magnetic_order": "none"}, "notes_on_the_results": {"notes": ["At Mg2, a coarser mesh of k-points changes the gradient by 10%.", "At Mg3, a coarser mesh of k-points changes the gradient by 5%.", "At Pd and Ag, a coarser mesh of k-points may change the gradient by up to a quarter, or by 0.04 × 10²¹ V/m² where it is small.", "Where the asymmetry is near 1, Vzz's sign and axis say little."]}, "run_times": {"this_property": ["Our DFT code, r²SCAN single point with electric field gradients, 2 runs (16 atoms): 12 s (288 k-points) and 19 s (640 k-points) on 16 vCPUs (AMD EPYC)."]}}